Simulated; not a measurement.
{"formula": "AgGeSbO5", "space_group": "C2/c", "property": "point defect", "of": {"defect": "O vacancy", "site": ["O", "4e", 0, 0.0754, 0.25]}, "method": {"name": "DD-RSH-CAM supercell at one k-point, with the atoms held where r²SCAN left them after a search in PBEsol, and corrected for its size", "program": "Our DFT code for the hybrid's energies, with VASP 6.6.1 for the search and the defect's orbitals, our DFT code for the band gap and the permittivities, and pydefect 0.10.1 for the correction", "known_error": "Seven anion vacancies' levels were 0.2 eV from measured ones on average. Those checks against measurement, and any on this hybrid's levels in the notes, took its energies from VASP, and weren't repeated with our DFT code's, which are used here."}, "notes": ["The remaining notes are on the crystal's structure and ground state.", "r²SCAN puts Cu's and Ag's filled d levels too high, so such a compound's gap is typically 0.8 to 1.5 eV too narrow, and can close."], "caution": "Some of these results are doubtful; see the notes after them.", "structure": {"cell": {"a": 6.84, "b": 8.999, "c": 7.301, "beta": 115.1}, "sites": [["Ag", "4e", 0, 0.3361, 0.25], ["Ge", "4e", 0, 0.6876, 0.25], ["Sb", "4a", 0, 0, 0], ["O", "4e", 0, 0.0754, 0.25], ["O", "8f", 0.1061, 0.2003, 0.6164], ["O", "8f", 0.1964, 0.4319, 0.9195]], "relaxed_in": "r²SCAN", "starting_structure": "a calculated one from the Alexandria database"}, "values": {"host_band_gap_eV": 3.74, "stable_charges": [0, -1, -2], "transition_levels": [{"charges": "0/-1", "above_valence_band_eV": 3.4, "below_conduction_band_eV": 0.34}, {"charges": "-1/-2", "above_valence_band_eV": 3.61, "below_conduction_band_eV": 0.14}]}, "ground_state": {"method": "r²SCAN", "program": "our DFT code", "energy_above_hull_meV_per_atom": 17, "magnetic_order": "none"}, "notes_on_the_results": {"notes": ["Charges from +2 to −2 were calculated, in a supercell of 80 atoms whose images lie 10.3 Å apart. There, at one mean-value k-point, away from Γ, VASP relaxed 14 defect structures with PBEsol, and then, with r²SCAN, the best at each charge that the defect held. A relaxation stops, often at its first step in the second functional, once it is predicted to gain under 4 meV more in the first or 8 meV in the second, and that gain is counted. One that runs out of steps may have up to 50 meV left. The size correction (after Kumagai and Oba) uses a static permittivity of 9.2 to 12.0 by axis. Of three sites it is on the one that is lowest at a charge of +2, by 0.11 and 0.19 eV in PBEsol. Its other charges were started only there, and on another site its levels may differ.", "VASP then ran DD-RSH-CAM on three of the defect's structures and on the perfect cell, with the atoms held. Those are the states that were stable in r²SCAN or might become so, and the hybrid hasn't tested any other charge. The valence-band top is the perfect cell's highest level, moved by r²SCAN's step from its k-point to the true top, and the gap of 3.7 eV is DD-RSH-CAM's by our DFT code. These values leave out spin–orbit coupling, which narrows the ground state's gap by 0.05 eV. DD-RSH-CAM's share of exact exchange falls from 100% at short range to 25% at long range, which is the inverse of the crystal's electronic permittivity, and is half way between at 0.3 Å. Our DFT code then ran each of VASP's DD-RSH-CAM supercells again, with its own PAW files, starting from VASP's spins, and sought no other spin. The hybrid's energies and forces, the potentials for its size corrections and the perfect cell's levels are all our DFT code's. VASP's runs give only the shapes and heights of the defect's orbitals, which decide whether a state counts, and the atoms' shares of the spin.", "As the Fermi level rises through the gap, the defect's charge goes from 0 to −1, then −2. (0/−1) lies 3.40 eV above the valence-band top and 0.34 eV below the conduction-band bottom. (−1/−2) lies 3.61 eV above the valence-band top and 0.14 eV below the conduction-band bottom. No positive state was found to be stable in the gap.", "Counting from the valence-band top, the study from r²SCAN's energies, in HSE06's gap of 2.1 eV, has (0/−1) at 1.98 eV. That puts (0/−1) 0.12 eV below HSE06's conduction-band bottom.", "At a charge of 0, its 2 nearest Sb (at first 1.95 Å away) move about 0.15 Å inwards, and its nearest Ag (at first 2.35 Å away) moves about 0.15 Å inwards. At a charge of −1, with one unpaired electron and 39% of the atoms' spin on two Sb, its 2 nearest Sb (at first 1.95 Å away) move about 0.15 Å inwards, and its nearest Ag (at first 2.35 Å away) moves about 0.2 Å inwards. At a charge of −2, its 2 nearest Sb (at first 1.95 Å away) move about 0.1 Å inwards, and its nearest Ag (at first 2.35 Å away) moves about 0.3 Å inwards.", "At a charge of −2, DD-RSH-CAM leaves a force of 0.9 eV/Å, net of any in the perfect cell, on an atom, so that state might gain up to some tenths of an eV by relaxing.", "That near the conduction-band bottom, and at so high a charge, (−1/−2) may not lie in the gap at all, given the error of the correction for the cell's size.", "The charge −1 is stable by only 0.10 eV, which is within this method's error, so it may not be stable at all. In our tests on nine oxides of Zn, Cd or main-group metals, DD-RSH-CAM's gap was always wider than the measured one, by 0.7 eV on average. So this gap may be too wide, and levels may lie nearer one edge or both than is given."]}, "run_times": {"this_property": ["Our DFT code, r²SCAN DFPT permittivity and Born charges with their ground state (16 atoms, 120 k-points, further k-points of its own for the field's response): 89 s on 16 vCPUs (AMD EPYC).", "Our DFT code, RPA@r²SCAN dielectric matrix at one q-point with its ground state (16 atoms, 3 k-points, 849 empty bands, 150 eV screening cutoff): 10 s on 16 vCPUs (AMD EPYC).", "Our DFT code, DD-RSH-CAM single point (16 atoms, 84 k-points): 83 s on 16 vCPUs (AMD EPYC).", "Our DFT code, DD-RSH-CAM's screened stand-in single point with band energies (16 atoms, 84 k-points, bands at 2 k-points): 2.1 min on 16 vCPUs (AMD EPYC).", "Our DFT code, r²SCAN single point (16 atoms, 48 k-points): 9 s on 4 vCPUs (Intel Xeon).", "Our DFT code, HSE06 single point with band energies (16 atoms, 84 k-points, bands at 2 k-points): 87 s on 16 vCPUs (AMD EPYC).", "Our DFT code, r²SCAN single point with band energies (16 atoms, 100 k-points, bands at 4 k-points): 13 s on 4 vCPUs (Intel Xeon).", "Our DFT code, r²SCAN DFPT Γ-point phonons, permittivity and Born charges with their ground state (16 atoms, 120 k-points, further k-points of its own for the field's response): 1.9 min on 16 vCPUs (AMD EPYC).", "pydefect, finite-size charge corrections, 17 runs: 2 to 4 s each on 4 vCPUs, summing to 49 s.", "Our DFT code, DD-RSH-CAM single point of a supercell, 4 runs (1 k-point): from 3.4 min (79 atoms) to 10 min (79 atoms, spin-polarised) on 4 vCPUs (Intel Xeon), summing to 22 min.", "Its runs, timed or not, include those on the perfect crystal, and the semilocal search for the defect's structures."]}}